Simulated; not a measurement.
{"formula": "Na2FeO4", "space_group": "Cmcm", "property": "refractive index and optical absorption", "method": {"name": "r²SCAN+U by independent particles, moved to HSE06's gap, without excitons, local fields, phonons or spin–orbit coupling", "program": "dft", "known_error": "We have no test on magnets, and in our tests on 54 other crystals with direct gaps over 1.2 eV, it missed the refractive index measured below the gap by 3% on average."}, "notes": ["In a magnet one shift for all transitions is crude, and those within an ion's own shell, which colour many such crystals, are missing.", "The onsets share the error of HSE06's gap. In our tests on 44 magnetic insulators of 3d metals, HSE06 missed the measured gap, mostly an edge of absorption, by 0.7 eV on average, and was usually too wide.", "Coordinates of k are in the reciprocal axes of the conventional cell.", "The remaining notes are on the crystal's structure and ground state.", "In our tests on oxides, the gap in r²SCAN with a U missed measured ones by 0.5 eV on average, and was about as often too wide as too narrow.", "r²SCAN+U can choose the wrong magnetic order, or give one to a crystal that really has none."], "values": {"refractive_index_at_long_wavelengths": 1.98, "electronic_permittivity": 3.92, "refractive_index_at_589_nm": 2.09, "refractive_index_at_589_nm_by_polarisation": {"along a": 2.08, "along b": 2.11, "along c": 2.1}, "birefringence_at_long_wavelengths": 0.024, "birefringence_at_589_nm": 0.03, "abbe_number": 11, "onset_of_direct_absorption_at_1_per_μm_eV": 3.38, "onset_above_band_gap_eV": 0.22, "onset_of_direct_absorption_at_10_per_μm_eV": 3.43, "direct_absorption_at_589_nm_per_μm": 0, "efficiency_of_an_ideal_solar_cell_0.5_μm_thick_by_direct_absorption_percent": 1.7}, "structure": {"cell": {"a": 5.76, "b": 9.134, "c": 7.121}, "sites": [["Na", "4a", 0, 0, 0], ["Na", "4c", 0, 0.315, 0.25], ["Fe", "4c", 0, 0.6465, 0.25], ["O", "8f", 0, 0.2498, 0.564], ["O", "8g", 0.2325, 0.5408, 0.25]], "relaxed_in": "r²SCAN+U (U = 2.5 eV on Fe)", "starting_structure": "a calculated one from the Materials Project"}, "ground_state": {"method": "r²SCAN+U", "program": "dft", "energy_above_hull_meV_per_atom": 127, "magnetic_order": "antiferromagnetic"}, "notes_on_the_results": {"notes": ["Every transition is moved up by 1.29 eV, which makes the least direct gap 3.35 eV, as in HSE06. The band gap in HSE06 is 3.16 eV, and without phonons nothing is absorbed between the two.", "The transition across r²SCAN+U's least direct gap, at the zone-boundary point k = (0, 1, 0.5), is forbidden or nearly so: its Kane energy 2|p|²/m is under 0.01 eV. No transition at that point up to 3.0 eV higher has a mean Kane energy of 1 eV. But absorption is strong just above that gap, so the transition across the least direct gap doesn't describe the edge.", "The polarisations' onsets lie close together: their spread, from where one reaches 1 per μm to where all do, is 0.02 eV.", "Up to 10 eV, the mean ε₂, smoothed, has 6 peaks, of which the lowest in energy and the most prominent are 3.3 at 3.6 eV, 5.1 at 4.6 eV, 5.7 at 6.9 eV and 4.5 at 8.0 eV.", "Sunlight (AM1.5G) offers 1.2 mA/cm² above the band gap of 3.16 eV, of which a film 500 nm thick on a mirror, with no reflection at its front, absorbs 0.7 by direct transitions. With only the radiative loss of a perfect absorber with that gap, a film's efficiency would be 1.7%."]}, "run_times": {"this_property": ["HSE06 single point with band energies (14 atoms, 48 k-points, bands at 4 k-points, spin-polarised): 74 s on 16 vCPUs (AMD EPYC).", "r²SCAN+U single point with independent-particle optics, 2 runs (14 atoms, 192 k-points, spin-polarised): 34 s (1 k-point for the optics, 31 empty bands) and 3.5 min (52 empty bands) on 16 vCPUs (AMD EPYC).", "Together these used 84 vCPU-minutes."]}}